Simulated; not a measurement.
{"formula": "CuGaS2", "space_group": "I-42d", "property": "the optical frequencies, with the atoms that move in each", "method": {"name": "lattice dynamics at Γ, starting from the crystal as relaxed in revPBE+D3", "program": "our DFT code", "run_in": "revPBE+D3", "as_run": ["Our DFT code calculated the vibrations at Γ by perturbation theory in revPBE+D3, for the relaxed crystal."], "in_general": "The harmonic frequencies at the zone centre of the primitive cell are calculated in the ground state's own method and magnetic order, for a metal or an insulator. They leave out the longitudinal shift, anharmonicity and the rest of the zone, so they can't show that a crystal is stable. Against 15 or more crystals' measurements, r²SCAN's and HSE06's highest frequency was typically 2 or 3% off, more if soft. Our DFT code gives the force constants, or VASP the forces on displaced atoms, from which our own scripts take them. The scripts impose the crystal's symmetry and the acoustic sum rule, and find the modes."}, "notes": ["Our DFT code calculated the vibrations at Γ by perturbation theory in revPBE+D3, for the relaxed crystal."], "values": {"lowest_optical_vibration_at_Γ_in_cm⁻¹": 75, "highest_vibration_at_Γ_without_the_longitudinal_shift_in_cm⁻¹": 371}, "structure": {"cell": {"a": 5.279, "c": 10.443}, "sites": [["Cu", "4a", 0, 0, 0], ["Ga", "4b", 0, 0, 0.5], ["S", "8d", 0.2471, 0.25, 0.125]], "relaxed_in": "revPBE+D3", "starting_structure": "a measured one from the Crystallography Open Database"}, "notes_on_the_results": {"notes": ["Optical vibrations at Γ in cm⁻¹, each with the element that has the largest share of its kinetic energy: 75 (×2, 69% Cu), 97 (47% Cu), 107 (67% Cu), 114 (×2, 60% Ga), 180 (×2, 55% Cu), 203 (60% Ga), 274 (72% S), 288 (×2, 75% S), 311 (100% S), 319 (100% S), 341 (×2, 69% S), 353 (100% S), 363 (×2, 80% S), 367 (80% S), 371 (82% S). In a polar crystal these are the transverse frequencies.", "Each element's frequency in cm⁻¹, if one of its atoms moved in every primitive cell, all in step, with the other atoms held, as a root mean square over sites and directions: Cu 147, Ga 207 and S 304. The root mean square of all the frequencies at Γ, with the three acoustic ones as zero, is 250 cm⁻¹."]}, "run_times": {"this_calculation": ["Our DFT code, revPBE+D3 DFPT Γ-point phonons with their ground state (8 atoms, 147 k-points): 29 s on 16 vCPUs (Intel Xeon)."]}}